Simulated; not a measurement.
{"material": "amorphous Zr₆₂W₃₈", "nominal_atomic_percent": {"W": 38.0, "Zr": 62.0}, "how_its_cells_were_made": "The learned potential PET-MAD-S 1.6 cooled 6 melts of about 100 atoms (starting temperature 2400 to 2700 K) at 19 to 58 K/ps, with its pressure corrected to DFT's, to 45% of their starting temperature, and then to 300 K in a few ps. VASP, in r²SCAN at one k-point, without spin, then relaxed each glass's atoms and volume at 0 K. So fast a quench leaves more disorder than a real glass has, and the composition may really crystallise or unmix.", "cell": "Number 5 of 6. One cell's values scatter about the glass's.", "atoms_in_the_cell": {"W": 38, "Zr": 62}, "structure": {"method": "A learned potential's quench, relaxed in r²SCAN by VASP.", "cubic_cell_side_angstrom": 12.681, "positions_angstrom": {"W": [[2.18, 2.35, 10.7], [2.43, 11.34, 3.56], [0.47, 5.66, 11.53], [10.54, 2.51, 3.25], [9.69, 2.25, 11.26], [5.95, 11.28, 12.07], [1.48, 7.05, 7.37], [10.99, 4.68, 4.67], [8.68, 8.82, 2.87], [10.44, 1.1, 8.82], [11.07, 8.26, 10.53], [9.07, 3.32, 1.15], [3.76, 7.29, 9.07], [3.94, 7.94, 6.15], [2.46, 9.45, 8.21], [6.74, 12.65, 5.83], [9.51, 5.27, 6.8], [4.6, 0.71, 7.12], [9.18, 5.74, 2.22], [2.64, 0.31, 12.02], [12.41, 2.02, 5.17], [4.65, 6.27, 1.67], [7.16, 4.07, 7.72], [4.82, 5.92, 4.21], [11.73, 7.05, 6.02], [6.97, 6.78, 3.12], [0.33, 11.67, 8.37], [9.19, 7.06, 4.84], [10.76, 11.01, 9.41], [9.47, 3.7, 9.0], [0.43, 4.73, 6.62], [4.97, 0.61, 10.78], [10.74, 10.47, 11.99], [7.34, 3.66, 10.66], [11.32, 3.05, 7.27], [10.74, 10.17, 2.03], [1.24, 7.67, 10.1], [5.55, 5.34, 9.61]], "Zr": [[8.71, 12.36, 10.71], [8.06, 4.38, 4.38], [8.3, 6.38, 9.54], [12.35, 8.04, 0.24], [6.81, 6.45, 6.44], [0.36, 11.76, 0.83], [7.31, 1.52, 8.63], [8.66, 11.43, 7.44], [2.76, 12.37, 9.11], [11.68, 5.01, 1.4], [1.83, 6.31, 1.72], [10.14, 5.21, 11.63], [0.98, 1.83, 8.14], [5.99, 11.51, 8.78], [4.29, 10.74, 6.12], [11.3, 12.51, 6.48], [6.03, 11.2, 3.04], [12.15, 3.36, 10.27], [12.06, 12.21, 3.58], [11.57, 6.06, 8.81], [5.83, 7.8, 11.02], [7.6, 1.52, 3.16], [10.65, 9.63, 5.11], [4.42, 0.64, 4.2], [2.03, 3.48, 0.5], [3.54, 11.0, 1.07], [5.8, 2.88, 5.58], [4.02, 10.15, 10.53], [7.13, 5.7, 12.6], [10.07, 0.41, 1.07], [9.26, 8.27, 7.58], [8.23, 9.58, 10.5], [3.67, 3.65, 3.07], [7.06, 9.29, 5.24], [0.68, 3.9, 3.49], [8.18, 10.97, 0.86], [11.55, 7.4, 3.19], [4.66, 1.01, 1.27], [4.79, 3.28, 11.97], [12.16, 9.07, 8.02], [1.73, 1.19, 2.72], [9.01, 1.98, 6.02], [6.28, 3.83, 1.98], [2.59, 2.82, 5.73], [1.92, 6.44, 4.62], [5.96, 8.67, 8.13], [12.07, 2.33, 0.62], [6.08, 8.78, 1.13], [12.29, 0.42, 10.92], [9.3, 7.98, 0.33], [0.97, 9.4, 2.49], [2.03, 4.83, 9.19], [3.96, 8.73, 3.42], [2.82, 8.38, 12.62], [8.95, 11.76, 4.1], [4.48, 2.88, 8.84], [3.94, 5.29, 6.86], [7.19, 1.38, 12.6], [0.89, 10.34, 10.9], [1.77, 12.47, 5.91], [1.27, 9.38, 5.53], [3.47, 5.76, 11.67]]}}, "density": {"method": "The volume that VASP's r²SCAN gave after the learned potential's quench.", "known_error": "Against 31 measured amorphous metals it was 3% high on average, and its root-mean-square error in a change was 9%.", "g_per_cm3": 10.3}, "resistivity": {"method": "Calculated by the Kubo–Greenwood formula, in r²SCAN without spin, by our plane-wave PAW DFT code, at 500 eV on a shifted 3×3×3 mesh. The formula's delta function is broadened to a half-width of 0.1 eV at 1/e of its height. The conductivity is averaged over the axes. The structure is VASP's relaxed one, with no thermal motion, so the temperature enters only by the Fermi function. Spin–orbit coupling, localisation beyond the cell, and a real sample's impurities, voids and surfaces are left out.", "known_error": "It narrowly missed our bar on 93 measured amorphous metals with under 40% of Mn, Fe and Co. It was about 10% low on average, and the root-mean-square error of the logarithm was 26% (32% among films), against 53% for one constant. By a split made afterwards, the 71 that are based on transition metals give 21% against 28%, with 83% of clearly different pairs in the right order, where our bar is 85%. All ten that measure over 300 µΩ cm came out at 0.4 to 0.7 of that. Only one of the 93 held nitrogen, and none was a boride or phosphide of an early transition metal.", "at_300_k_microohm_cm": 138.0, "at_other_broadenings_microohm_cm": {"0.05 eV": 146.0, "0.2 eV": 132.0, "0.4 eV": 130.0}, "notes_on_the_results": {"cautions": ["Among the checked alloys that were calculated at 100 to 200 µΩ cm, one constant did as well as this method (22%), so a small difference from another such alloy may not be real."]}}, "density_of_states": {"method": "Our sums over the same levels, in r²SCAN without spin, by our plane-wave PAW DFT code, each broadened by exp(−x²/s²) with s = 0.15 eV, and counting both spins.", "known_error": "It wasn't checked against measurements. A measured Sommerfeld coefficient is larger than the bare one, by the electrons' coupling to vibrations and spins.", "at_the_fermi_level_per_ev_and_atom": 0.99}, "run_times": ["r²SCAN ground state and Kubo–Greenwood sums in our DFT code (100 atoms): 368 s on 16 vCPUs (AMD EPYC)."]}